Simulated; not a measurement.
{"formula": "TiV3Al2C2", "space_group": "P3m1", "property": "Bader charges", "method": {"name": "r²SCAN, with Bader's analysis of the density", "program": "our DFT code", "known_error": "In our tests on over 100 crystals, our DFT code's and VASP's mean charges of an element differed by 0.01 e in the median, and by about 0.3 e at most, in perchlorates, where our DFT code's match a calculation with all the electrons."}, "notes": ["Sites are numbered by element in the order of the structure's list, and are given only where an element's atoms differ by 0.05 e or more.", "A Bader charge is not an oxidation state: in a salt it's usually smaller, and in an alloy it also counts how the atoms share the space.", "Our own script averages the atoms' charges, and gives any maximum of the density on a bond between two like atoms of a non-metal or metalloid to those atoms.", "Electrons between the atoms, as in an electride, count as an atom's unless the density has a maximum there."], "values": {"mean_charges_e": {"Ti": 1.37, "V": 1.05, "Al": -0.43, "C": -1.83}, "charges_of_unlike_sites_e": {"Al1": -0.33, "Al2": -0.52, "C1": -1.79, "C2": -1.88}, "mean_basin_volumes_Å3": {"Ti": 9.8, "V": 10.3, "Al": 17.9, "C": 10.9}}, "structure": {"cell": {"a": 2.919, "c": 13.302}, "sites": [["Ti", "1a", 0, 0, 0], ["V", "1a", 0, 0, 0.3344], ["V", "1b", "1/3", "2/3", 0.5012], ["V", "1b", "1/3", "2/3", 0.8249], ["Al", "1a", 0, 0, 0.6629], ["Al", "1b", "1/3", "2/3", 0.1729], ["C", "1c", "2/3", "1/3", 0.4176], ["C", "1c", "2/3", "1/3", 0.9079]], "relaxed_in": "r²SCAN", "starting_structure": "a calculated one, made by putting other elements into a structure from the Materials Project or the Crystallography Open Database and relaxing it with the learned potential PET-OMat"}, "ground_state": {"method": "r²SCAN", "program": "our DFT code", "energy_above_hull_meV_per_atom": 5, "magnetic_order": "none"}, "run_times": {"this_property": ["Our DFT code, r²SCAN single point with Bader charges (8 atoms, 972 k-points): 24 s on 4 vCPUs (AMD EPYC)."]}}